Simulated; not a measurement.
{"formula": "ErFe3(BO3)4", "space_group": "R32", "property": "Bader charges", "method": {"name": "r²SCAN+U (U = 2.5 eV on Fe), with Bader's analysis of the density", "program": "our DFT code", "known_error": "In our tests on ten compounds of lanthanides with 4f in the core, our DFT code's charge on the lanthanide was 0.03 to 0.08 e higher than VASP's, and no other element's differed by more."}, "notes": ["A Bader charge is not an oxidation state: in a salt it's usually smaller, and in an alloy it also counts how the atoms share the space.", "Our own script averages the atoms' charges, and gives any maximum of the density on a bond between two like atoms of a non-metal or metalloid to those atoms.", "The remaining notes are on the crystal's structure and ground state.", "Er is calculated as trivalent, with its 4f electrons held in the core, so their moment and levels are left out. Its PAW file is pslibrary's, regenerated with an added f projector that was set by agreement with VASP.", "In our tests on oxides, the gap in r²SCAN with a U missed measured ones by 0.5 eV on average, and was about as often too wide as too narrow.", "r²SCAN+U can choose the wrong magnetic order, or give one to a crystal that really has none."], "values": {"mean_charges_e": {"Er": 2.3, "Fe": 2.02, "B": 2.42, "O": -1.51}, "mean_basin_volumes_Å3": {"Er": 13.2, "Fe": 7.6, "B": 1.5, "O": 13.0}}, "structure": {"cell": {"a": 9.535, "c": 7.555}, "sites": [["Er", "3a", 0, 0, 0], ["Fe", "9d", 0.4525, 0, 0], ["B", "3b", 0, 0, 0.5], ["B", "9e", 0.5492, 0, 0.5], ["O", "9e", 0.1439, 0, 0.5], ["O", "9e", 0.4058, 0, 0.5], ["O", "18f", 0.0223, 0.8144, 0.1794]], "relaxed_in": "r²SCAN+U (U = 2.5 eV on Fe)", "starting_structure": "a measured one from the Crystallography Open Database"}, "ground_state": {"method": "r²SCAN+U", "program": "our DFT code", "energy_above_hull_meV_per_atom": 23, "magnetic_order_without_4f_moments": "antiferromagnetic"}, "run_times": {"this_property": ["Our DFT code, r²SCAN+U single point with Bader charges (40 atoms, 108 k-points, spin-polarised): 46 s on 16 vCPUs (AMD EPYC)."]}}